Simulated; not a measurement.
{"title": "Selective deposition: MoCl₅ [molybdenum pentachloride] on a layer of the inhibitor SiMe₂(tBu)(NMe₂) [(tert-butyl)(dimethylamino)dimethylsilane] on bare W(110)", "layer": {"each_molecule_binds_by": "SiMe₂(tBu)(NMe₂) → SiC₈H₂₀N* + ½ H₂", "molecules_in_the_full_cell": 3, "molecules_per_nm2": 2.0, "note": "The layer is taken as given here, whether or not it would form and last at a process's temperature."}, "notation": "A star marks what is bound to the surface, and an inhibitor's group is written as its formula in square brackets.", "series": [{"series": "Selective deposition: MoCl₅ [molybdenum pentachloride] on a layer of SiMe₂(tBu)(NMe₂) [(tert-butyl)(dimethylamino)dimethylsilane] on each surface", "what_changes": "the surface"}, {"series": "Selective deposition: each precursor on a layer of SiMe₂(tBu)(NMe₂) [(tert-butyl)(dimethylamino)dimethylsilane] on bare W(110)", "what_changes": "the precursor"}, {"series": "Selective deposition: MoCl₅ [molybdenum pentachloride] on a layer of each inhibitor on bare W(110)", "what_changes": "the inhibitor"}], "method": {"slab": "The slab was cut from the bulk crystal, with 4 atomic layers. The lowest 2 are held at the bulk's places. Its pattern was then repeated in a wider cell. Learned potentials proposed the layer's packing. For this record DFT relaxed all but the 42 held atoms of the slab's 174 (W₈₄Si₃C₂₄H₆₀N₃), in a periodic cell of 12.94 by 12.94 Å at 118° (1.48 nm²) that is 27.5 Å high. Those atoms and that height are the full layer's.", "dft": "Plane-wave PAW DFT, with a cutoff of 510 eV (around which the plane waves fade out), a 2×2 mesh of k-points shifted from Γ by 0.5 and 0.5 of a step, Gaussian smearing of 0.2 eV and a dipole correction. Each gas is one molecule in a box, at the same cutoff. Structures were converged on r²SCAN+rVV10's own forces, to 0.05 eV/Å, or at worst 0.1, unless a doubt says otherwise, by our optimiser, in which a learned potential only chooses the next point. Each energy is then a single point with a search for lower electronic states, magnetic ones included. The values in optB88-vdW and rev-vdW-DF2 are such single points on r²SCAN+rVV10's structures, and not those methods' own minima or saddles.", "search": "The structures were proposed by the potential PET-MAD (PET-MAD-S 1.6, learned from r²SCAN without spin), with D3(BJ) added. For binding, the whole precursor was dropped on the layer from up to 32 starts, and the lowest were briefly annealed with the layer. A reaction's own start counts as bound too, unless the potential's way in to it has a hump that would hinder it. A lower start behind such a hump is noted, or listed as a reaction if it binds by over 1.8 eV. Each search's energies count from the lowest, in DFT, of a few forms of the layer alone, among them any lower one that it had itself made. These reactions were searched, unless a note says otherwise: the sort that is fastest on the clean face and up to two others, at the roomiest places that the layer leaves, and the likeliest of a few sorts of attack on the inhibitor. For each, the precursor was lowered into the layer from up to 32 starts, held with its bonds half made, and annealed. The lowest structures were climbed to saddles, or scanned along those bonds. Where the top was low, the precursor was also drawn back out by stages, to look for a higher point on its way in. DFT then converged the best path's top and its products, but didn't follow the path between them. A saddle has a negative curvature in DFT along the reacting bonds, and may have soft unstable motions besides. Where none was reached, the top is a structure that springs held, without the springs' energy, which can lie above or below the true saddle. Where the way in has a top too, the values are for the one whose free energy at 500 K is estimated to be higher, and each rate takes whichever is higher by its own method and temperature. A second learned potential also annealed some of the best structures, and its structure is used where DFT found that clearly lower. A lower pose or path, or another reaction altogether, may exist.", "states": "All of these are r²SCAN+rVV10's, unless a key names another method. An atom's number is its place in the cell, and a bonded neighbour is any atom within about 1.3 times the sum of the covalent radii, which at a saddle can be a mere contact. Energies count from the surface before the step, with any arriving gas far away. Atoms' moments are Hirshfeld's. The dipole is the whole cell's, and is positive where its positive end is on top. The room above a site is the mean distance to the inhibitors' nearest heavy atom from points 1.5, 3 and 4.5 Å above it, each counted up to 6 Å. Positions are those of the precursor and the atoms that hold it, with the vacuum along +z.", "rates": "Rates are by transition-state theory, from each named method's energies on r²SCAN+rVV10's structures, with a value for each temperature. The spread is the range of the methods' logarithms. rev-vdW-DF2 and optB88-vdW are close kin, so their agreement shows little. Gases are ideal, with their translation, rigid rotation, symmetry number and spin. Vibrations from the clean face are r²SCAN+rVV10's harmonic ones for the same sort of state without the inhibitor, so they leave out any entropy that crowding takes. Estimated vibrations come from a rule of ours, which turns a gas's rigid motions into soft vibrations and is fitted to calculated ones, so their prefactors are only typical ones. On 919 calculated states, most of them outside that fit, it misses the free energy's thermal part by 12% on average (about 13-fold in a rate at 280 °C), and by far more with bulky ligands, so it's shifted to match a like calculated state where there is one. Every site is taken to cover 0.2 nm², to match the calculated one, to ignore its neighbours and to trap each molecule that strikes it while it's empty. Desorption follows from that by detailed balance. “At once” marks a constant over kT/h, about 10¹³ s⁻¹, where this theory fails and no spread is given. A reaction's rate is how fast an unreacted site is converted for good, if that were its only reaction. A product can fall back until its by-product leaves, or until a further step uses it up, which is assumed to take a second. Only the time that a site spends unreacted is counted, so a rate can exceed that step's. The rate includes the wait for a molecule, so it can't exceed the collisions, and methods that all reach that limit may still differ on the barrier. Tunnelling, other conformers and a weakly bound molecule's free gliding are left out, so the spread isn't the whole error. These are single steps on an ideal face, and not rates of growth."}, "known_errors": ["A second check judged r²SCAN+rVV10's mean errors by pass marks that we fixed beforehand. Its measurements are mostly of small molecules, and its desorptions mostly of weakly bound ones, near 200 K. The 55 free-energy barriers to desorption from metals were 22% off, mostly too high, which passes, but is no better than guessing one value for all (rev-vdW-DF2 was 30% off, mostly too low, and misses). Without Au and Ag r²SCAN+rVV10's error is 32%, which would miss. The 31 on bare oxides and graphite were 18% off, which passes (rev-vdW-DF2 was 29% off, and misses). The 20 prefactors of desorption were 1.5 decades off, mostly too high, which only just passes, but is no better than guessing one value for all. The 16 free-energy barriers to a first reaction on metals were 26% off, mostly too low, which misses (rev-vdW-DF2 was 26% off, mostly too low, and misses). The 14 free-energy barriers to a layer's decomposition on metals were 51% off, mostly too high, which misses, and is no better than guessing one value for all (rev-vdW-DF2 was 50% off, and misses). The worst was four times too high, in a perfect layer that left its fragments no free site, and 3 more layers gave no value. The 10 chances that a precursor reacts at a collision were 4.2 decades off, too high in 8, which misses, and is no better than guessing one value for all (rev-vdW-DF2 was 4.0 decades off, too high in 8, and misses). About half of those references are our estimates from the dose that saturates a face, whereas the calculation is for its best site. The 12 chances that H₂ or CH₄ reacts at a collision with a metal were 1.6 decades off, too high in 12, which passes (rev-vdW-DF2 was 1.0 decades off, too high in 10, and passes). The 43 full layers' densities were 27% off, which misses. On metals the outcome was right for 42 of 43 molecules that react on heating, and 18 of 27 that leave whole, which misses. Another 5 of its slowest cases hadn't ended. No rate was checked for a precursor of Mo, Ru or Hf, on a native oxide, or for any precursor on a layer.", "The layer is one packing in a small periodic cell, on an ideal slab, and a missing molecule repeats in every cell. A real layer has a range of gaps, and boundaries and dirt, and can spread aside to make room. A co-reactant can also change it, as by hydrolysing a silane's remaining ligands. So these numbers don't say whether a real film grows. No barrier in a layer has been checked against a measurement.", "Forty cases on layers were searched again, from another seed and with twice the effort. In r²SCAN+rVV10, 76 bound states moved by 0.06 eV on average (5% of the binding), and three were lower by 0.2 to 0.9 eV. 126 reactions' tops moved by 0.15 eV (13% of their mean distance from the gas's level): 12 were lower by 0.2 to 1.3 eV, and 14 higher by 0.2 to 1.0. Both searches share their potentials and their rules for sites, and can miss the same path.", "Outside the rates, energies are electronic ones, extrapolated to no smearing, with no zero-point, thermal or entropy terms and no spin–orbit coupling. They hold for this slab and coverage, and the slab's size wasn't varied for this case.", "These are calculated steps on ideal slabs, and no forecast of whether or where a film grows, even where the methods agree. A rule that we built on such steps called 22 of 50 published cases of selective deposition rightly (44%), where always saying “no selectivity” gets 25."], "on_the_full_layer": {"the_layer_alone": {"room_above_the_roomiest_site_Å": 2.4, "work_function_eV": 3.07, "dipole_e_Å": 1.62}, "not_searched": ["No further reaction was searched, since in the learned potential the precursor reacts freely with the face itself."], "notes_on_the_results": {"doubts": ["No reaction with lasting products was found, which doesn't show that there is none."]}}, "run_times": ["annealing of the layer with the learned potential PET-MAD and D3(BJ), 2 runs (144 to 174 atoms): 283 to 462 s each on 16 vCPUs (AMD EPYC, Intel Xeon).", "search for the precursor's poses on the layer with the learned potential PET-MAD and D3(BJ), 2 runs (150 to 180 atoms): 499 to 525 s each on 16 vCPUs (Intel Xeon).", "search for the precursor's reaction in the layer with the learned potential PET-MAD and D3(BJ), 2 runs (150 to 180 atoms): 1,706 to 3,037 s each on 16 vCPUs (Intel Xeon).", "r²SCAN+rVV10 relaxation of a molecule in the DFT code, with the learned potential PET-MAD choosing the steps (6 atoms): 102 s on 8 vCPUs (AMD EPYC).", "r²SCAN+rVV10 single point of a molecule in the DFT code, with a search for lower electronic states (6 atoms): 49 s on 8 vCPUs (AMD EPYC).", "r²SCAN+rVV10 relaxation, with the learned potential PET-MAD choosing the steps, 7 runs (150 to 180 atoms): 445 to 825 s each on 32 vCPUs (AMD EPYC, Intel Xeon).", "anneals by molecular dynamics, and relaxations with a learned potential, and not DFT, 3 runs (150 to 180 atoms): 67 to 170 s each on one shared H100.", "r²SCAN+rVV10 single point, with a search for lower electronic states, 4 runs (150 to 180 atoms): 370 to 618 s each on 32 vCPUs (AMD EPYC, Intel Xeon).", "r²SCAN+rVV10 relaxation, with the learned potential PET-MAD choosing the steps, 2 runs (144 to 174 atoms): 176 to 190 s each on 16 vCPUs (Intel Xeon).", "r²SCAN+rVV10 single point, with a search for lower electronic states, 2 runs (144 to 174 atoms): 849 to 2,131 s each on 16 vCPUs (AMD EPYC, Intel Xeon).", "rev-vdW-DF2 single point, with a search for lower electronic states, 3 runs (144 to 174 atoms): 457 to 632 s each on 16 vCPUs (AMD EPYC).", "optB88-vdW single point, with a search for lower electronic states, 3 runs (144 to 174 atoms): 490 to 1,131 s each on 16 vCPUs (AMD EPYC, Intel Xeon).", "rev-vdW-DF2 single point of a molecule in the DFT code, with a search for lower electronic states (6 atoms): 35 s on 8 vCPUs (AMD EPYC).", "optB88-vdW single point of a molecule in the DFT code, with a search for lower electronic states (6 atoms): 52 s on 8 vCPUs (AMD EPYC).", "rev-vdW-DF2 single point, with a search for lower electronic states, 3 runs (150 to 180 atoms): 195 to 250 s each on 32 vCPUs (AMD EPYC).", "optB88-vdW single point, with a search for lower electronic states, 3 runs (150 to 180 atoms): 187 to 562 s each on 32 vCPUs (AMD EPYC, Intel Xeon).", "r²SCAN+rVV10 held relaxation, with the learned potential PET-MAD choosing the steps (150 atoms): 766 s on 32 vCPUs (AMD EPYC)."]}